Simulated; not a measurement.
{"formula": "La2Mg12Ag7", "space_group": "P-6", "property": "Bader charges", "method": {"name": "r²SCAN, with Bader's analysis of the density", "program": "our DFT code", "known_error": "In our tests on over 100 crystals, our DFT code's and VASP's mean charges of an element differed by 0.01 e in the median, and by about 0.3 e at most, in perchlorates, where our DFT code's match a calculation with all the electrons."}, "notes": ["Sites are numbered by element in the order of the structure's list, and are given only where an element's atoms differ by 0.05 e or more.", "A Bader charge is not an oxidation state: in a salt it's usually smaller, and in an alloy it also counts how the atoms share the space.", "Our own script averages the atoms' charges, and gives any maximum of the density on a bond between two like atoms of a non-metal or metalloid to those atoms.", "Electrons between the atoms, as in an electride, count as an atom's unless the density has a maximum there."], "structure": {"cell": {"a": 11.264, "c": 4.233}, "sites": [["La", "1a", 0, 0, 0], ["La", "1d", "1/3", "2/3", 0.5], ["Mg", "3j", 0.102, 0.386, 0], ["Mg", "3j", 0.3893, 0.2126, 0], ["Mg", "3k", 0.049, 0.7633, 0.5], ["Mg", "3k", 0.5402, 0.1115, 0.5], ["Ag", "1e", "2/3", "1/3", 0], ["Ag", "3j", 0.0778, 0.6162, 0], ["Ag", "3k", 0.2476, 0.0395, 0.5]], "relaxed_in": "r²SCAN", "starting_structure": "a calculated one from the Alexandria database"}, "values": {"mean_charges_e": {"La": 1.44, "Mg": 1.37, "Ag": -2.76}, "charges_of_unlike_sites_e": {"Ag1": -2.62, "Ag2": -2.67, "Ag3": -2.88}, "mean_basin_volumes_Å3": {"La": 26.0, "Mg": 8.6, "Ag": 44.2}}, "ground_state": {"method": "r²SCAN", "program": "our DFT code", "energy_above_hull_meV_per_atom": 20, "magnetic_order": "none"}, "run_times": {"this_property": ["Our DFT code, r²SCAN single point with Bader charges (21 atoms, 300 k-points): 42 s on 16 vCPUs (Intel Xeon)."]}}